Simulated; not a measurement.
{"formula": "Sc2InGa2", "space_group": "P4/mbm", "property": "relaxed structure and formation energy", "method": {"name": "r²SCAN", "program": "dft", "known_error": "On alloys and other crystals with few anions or none in our tests, it missed measured formation enthalpies by 0.05 eV per atom and volumes by 1.5% on average. Its competing phases and elements may have used any of our builds. Put on one zero, their energies agreed within 0.13 meV per atom in nine of ten, but about one magnetic run in fifty ended in another state."}, "notes": ["A learned potential took the relaxation's first steps, and DFT finished it. No distortion of lower symmetry was looked for, except any that an order of spins or orbitals brings, so the crystal may be unstable against one.", "The hull is built from a list of measured and predicted phases of these elements, in the same method. Most of those were relaxed by a learned potential and then loosely by DFT, which in a few left the potential's cell as it was.", "In our tests the cohesive energies of 22 transition metals missed by 0.4 eV per atom on average, and a compound carries its elements' errors in proportion.", "The states at the Fermi level are averaged over about 0.1 eV.", "The formation energy is relative to hcp Sc (ferromagnetic in r²SCAN, unlike the real metal; the moments lower that metal by about 40 meV per Sc atom), tetragonal In and α-Ga.", "Our list of phases has no other structure of this formula, so none was compared."], "values": {"formation_energy_eV_per_atom": -0.64, "energy_above_hull_meV_per_atom": 0, "cohesive_energy_eV_per_atom": 3.87, "band_gap_eV": 0.0, "states_at_fermi_level_per_eV_per_atom": 0.55, "unenhanced_sommerfeld_coefficient_mJ_per_K2_per_mol_of_atoms": 1.3, "density_g_per_cm3": 5.77, "volume_Å3_per_atom": 19.82, "magnetic_order": "none", "dimensions_of_bonding": 3, "is_polar": false, "nearest_neighbours_Å": {"Ga–Ga": 2.47, "In–Ga": 2.74, "Sc–Ga": 2.86}, "neighbours": {"Sc": "6 Ga (2 at 2.86 and 4 at 2.93 Å), 4 In at 3.29 Å and 5 Sc (1 at 3.36 and 4 at 3.64 Å)", "In": "4 Ga at 2.74 Å and 8 Sc at 3.29 Å [cuboctahedron]", "Ga": "1 Ga at 2.47 Å, 2 In at 2.74 Å and 6 Sc (2 at 2.86 and 4 at 2.93 Å)"}, "lowest_mixture_of_other_formulas": [{"formula": "Sc3Ga5", "space_group": "Pnma", "share_of_atoms": 0.64, "formation_energy_eV_per_atom": -0.655, "structure_is_from": "the Materials Project"}, {"formula": "ScIn", "space_group": "P4/mmm", "share_of_atoms": 0.24, "formation_energy_eV_per_atom": -0.556, "structure_is_from": "the Materials Project"}, {"formula": "ScIn2", "space_group": "Cmmm", "share_of_atoms": 0.12, "formation_energy_eV_per_atom": -0.467, "structure_is_from": "the Materials Project"}], "energy_above_that_mixture_meV_per_atom": -31}, "structure": {"cell": {"a": 6.944, "c": 4.109}, "sites": [["Sc", "4g", 0.1712, 0.6712, 0], ["In", "2b", 0, 0, 0.5], ["Ga", "4h", 0.3742, 0.8742, 0.5]], "relaxed_in": "r²SCAN", "before_relaxation": {"source": "a calculated one from the Alexandria database", "space_group": "P4/mbm", "cell": {"a": 6.988, "c": 4.128}, "sites": [["Sc", "4g", 0.1706, 0.6706, 0], ["In", "2b", 0, 0, 0.5], ["Ga", "4h", 0.3737, 0.8737, 0.5]]}}, "notes_on_the_results": {"notes": ["The relaxed crystal is itself among the listed phases, one from Alexandria.", "No lower state came from starting with parallel or opposed spins."]}, "run_times": {"relaxation_and_ground_state": ["The learned potential PET-MAD, first guess at the structure, which DFT may not use (10 atoms): 9 s on 4 vCPUs (Intel Xeon).", "r²SCAN single point, 9 runs (10 atoms): from 8 s (160 k-points, light settings) to 25 s (160 k-points, spin-polarised, light settings) on 4 vCPUs (AMD EPYC), summing to 2.1 min.", "r²SCAN single point, 3 runs (20 atoms, 96 k-points, spin-polarised, light settings): 8 to 12 s each on 16 vCPUs (AMD EPYC), summing to 29 s.", "r²SCAN relaxation (10 atoms, 192 k-points, 5 steps): 18 s on 4 vCPUs (AMD EPYC).", "r²SCAN single point with band energies (10 atoms, 216 k-points, bands at 115 k-points): 9 s on 16 vCPUs (AMD EPYC).", "Together these used 21 vCPU-minutes."]}}